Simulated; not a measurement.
{"material": "amorphous SiO₂/largely crystalline HfO₂ with an oxide layer of 50% Al and 50% Mg, at 3.6×10¹⁴ cations/cm²", "family": "thinner and thicker dipole layers between amorphous silica and largely crystalline hafnia", "design": {"dopant": "Mg", "codopant": "Al", "share": 50, "cations": 4}, "added_cations_1e14_per_cm2": {"Al": 1.81, "Mg": 1.81}, "method": "Learned potentials made this structure. NEP89 quenched the two films, and PET-MAD relaxed them, and then, with every mass set to 25 u, melted the middle of the stack at 5000 K, held it at 3200 K for 4.5 ps, cooled it to 1400 K in 9 ps and then to 100 K, and relaxed it. r²SCAN at 500 eV (PAW, Γ point, dipole correction) then relaxed it for up to 12 steps, towards 0.12 eV/Å. Atoms tagged 0 stayed where the potentials put them, and those tagged 2 moved as one body. The undoped stacks' and crystalline oxides' values were calculated beforehand in the DFT code, with the same PAW files. A threshold shift is the vacuum step of a blank, which is the same stack with a layer of HfO₂, less this stack's. The blank's layer has as many cations as this one. What HSE06 adds to the blank is taken from a blank with eight. No cell was tested for whether bonds still join the silica to the hafnia.", "check_against_measurements": "At this dose the method failed its check. With La, Al and Y, mean shifts from the blank were 0.165 V off, where predicting no shift gives 0.166, though the three came out in the measured order. From the stack with no layer, which wasn't the check's zero, they were 0.05 V off. The measured values were interpolated or scaled from other doses, and the other elements and quantities are unchecked at this one. Measured with Al alone, in other stacks: +40 mV for each 10¹⁴/cm² (Suarez-Segovia et al., IEEE Electron Device Letters), and +0.12 V for 0.56 nm of its oxide (Zheng et al., IEEE Transactions on Electron Devices, 2022). Measured with Mg alone, in other stacks: −0.2 V (Ritzenthaler et al., ICICDT 2015) and −0.5 V (Sato et al., VLSI Symposium 2008), both at unknown doses.", "limits": "There is no silicon channel, gate metal or fixed charge, and the layer was put at the interface by hand. The potentials have no explicit long-range electrostatics. PET-MAD's energies favour large dipoles more than r²SCAN's do, so it probably exaggerates differences between layers. The slab's free faces can set its gap. The melt's height is fixed by an assumed volume for each oxide, which the added thickness mostly repeats.", "note": "This is one small glass. Its step scatters from glass to glass by 0.6 to 1.2 V, depending on the layer, so only the mean of many is a prediction. A state's shares are as the DFT code divides it among the atoms, and another division would give other shares.", "zero_of_the_shifts": "The blank only adds HfO₂ to HfO₂, which should shift nothing, yet its vacuum step lies 0.21 ± 0.05 V from that of the stack with no layer, for an unknown cause. So the zero of these shifts is unsure by about that much, and those from the blank were mostly more negative than the measured ones. This layer's mean shift is negative from the blank and positive from the stack with no layer, so the calculation doesn't show which way it moves a threshold.", "threshold_shift_of_all_cells_V": {"mean": -0.054, "standard_error": 0.075, "cells": 126, "mean_from_the_stack_with_no_layer": 0.156}, "r2SCAN": {"vacuum_step_hafnia_less_silica_eV": -0.689, "slab_gap_eV": 4.207, "highest_filled_state_shares": {"O": 0.95, "Si": 0.0, "Hf": 0.05, "Al": 0.0, "Mg": 0.0}, "lowest_empty_state_shares": {"O": 0.46, "Si": 0.01, "Hf": 0.53, "Al": 0.0, "Mg": 0.0}, "threshold_shift_V": 0.175, "largest_force_left_eV_per_angstrom": 0.097, "dopants": {"Al": {"effective_coordination_number": 3.96, "oxygen_bond_angstrom": 1.751, "share_of_its_oxygens_on_Si": 0.62, "share_of_its_oxygens_on_Hf": 0.62}, "Mg": {"effective_coordination_number": 3.96, "oxygen_bond_angstrom": 2.009, "share_of_its_oxygens_on_Si": 0.67, "share_of_its_oxygens_on_Hf": 0.67}}, "Si_O_Si_bridges": 41, "oxygens_on_one_Si": 14, "O_O_bonds": 0}, "structure_from_the_learned_potentials": {"cell_angstrom": [10.5, 10.5, 28.0], "elements": "O O O Si O O Si O O Si Si Si O O Si Si O Si O Si O Si Si Si O O Si O Si O O O Si Si O O Si O O Si O O Si O O O O O O O O O O Si O Si Si O O Si O O O O O O O O Si O O O O Hf Hf O O O O O O O O Hf Hf O O Hf O O O Hf O O O O Hf Hf O O O O Hf O Hf O O O Hf O Hf Hf O O O O O Hf Hf Hf O O O Hf Hf O O Hf O Hf O O O Hf O Hf O O O O Hf O Hf O Al O Al O O Mg O O Mg", "tags": "011011110011110001000010000011011101011110111101000011001110011110001010212112212221211212111111112222111222212212111221122122111222221121122211111111111", "positions_angstrom": [[9.99, 1.163, 5.62], [6.67, 9.792, 13.591], [5.376, 5.268, 15.723], [6.334, 0.602, 7.41], [8.508, 9.616, 10.958], [0.051, 7.142, 14.512], [9.1, 2.061, 15.315], [0.03, 8.482, 9.511], [8.33, 4.993, 8.113], [7.31, 4.896, 9.377], [0.081, 1.73, 9.472], [3.664, 7.607, 9.544], [9.346, 9.4, 13.556], [0.536, 3.042, 10.258], [10.016, 8.405, 8.001], [2.273, 7.023, 7.23], [2.165, 5.665, 6.332], [8.294, 6.457, 11.845], [5.89, 4.426, 8.696], [10.462, 2.546, 6.409], [2.137, 4.033, 8.402], [7.879, 7.685, 6.187], [3.842, 6.935, 12.444], [8.198, 4.75, 6.496], [9.816, 9.944, 7.5], [5.176, 10.099, 6.858], [4.969, 8.501, 7.08], [7.59, 0.715, 6.392], [8.108, 2.224, 10.935], [7.579, 6.132, 10.407], [8.616, 7.689, 7.624], [7.712, 1.593, 14.588], [2.292, 2.706, 12.582], [9.582, 9.074, 12.033], [2.608, 6.528, 8.755], [7.691, 3.633, 10.308], [9.007, 10.452, 6.175], [3.234, 2.975, 13.914], [5.274, 0.696, 15.282], [7.104, 10.272, 10.392], [0.653, 9.507, 11.661], [3.49, 7.952, 6.636], [6.177, 8.65, 12.586], [9.64, 7.429, 11.788], [9.086, 1.395, 9.926], [6.839, 1.222, 11.063], [8.546, 9.016, 5.423], [9.153, 5.232, 12.541], [6.987, 0.029, 8.775], [0.841, 7.789, 7.279], [8.214, 6.169, 5.653], [1.482, 3.083, 6.049], [4.225, 6.854, 10.845], [6.766, 0.324, 14.84], [6.249, 7.796, 6.342], [5.566, 3.624, 7.297], [1.817, 4.044, 10.082], [7.166, 7.331, 12.636], [1.111, 0.474, 9.573], [2.477, 4.132, 6.817], [10.492, 2.224, 7.992], [4.141, 5.614, 13.247], [6.042, 9.237, 11.062], [2.685, 8.887, 9.971], [4.659, 8.251, 13.015], [5.664, 2.043, 7.61], [4.088, 3.887, 6.669], [4.992, 8.235, 8.669], [1.174, 9.463, 10.099], [6.736, 4.058, 6.249], [2.868, 3.23, 11.114], [9.41, 3.754, 6.066], [3.558, 0.378, 20.563], [6.346, 9.225, 17.485], [2.146, 5.634, 21.048], [2.297, 7.497, 12.557], [2.373, 2.205, 18.953], [8.766, 2.136, 22.527], [8.768, 9.132, 22.529], [2.082, 5.682, 18.965], [1.03, 0.385, 20.763], [6.282, 3.886, 20.763], [0.708, 9.136, 22.575], [3.173, 7.308, 18.405], [10.062, 0.384, 22.155], [2.258, 4.481, 16.598], [10.386, 10.278, 17.451], [2.146, 9.134, 21.048], [5.002, 7.749, 17.546], [8.767, 5.636, 22.53], [7.807, 9.26, 18.861], [9.121, 3.59, 18.523], [8.76, 2.258, 16.903], [0.92, 3.65, 12.829], [2.672, 0.843, 16.622], [9.507, 3.53, 14.796], [10.3, 9.163, 15.322], [3.619, 4.595, 14.972], [8.81, 7.379, 20.57], [3.516, 9.132, 22.521], [8.81, 0.38, 20.572], [0.708, 2.135, 22.576], [8.83, 0.658, 18.405], [10.309, 1.986, 18.886], [0.844, 6.054, 12.772], [6.282, 0.387, 20.762], [3.557, 3.882, 20.565], [1.029, 3.884, 20.76], [4.81, 7.384, 22.15], [7.619, 5.39, 18.776], [7.398, 9.136, 21.055], [2.144, 2.136, 21.047], [2.256, 9.136, 18.884], [5.956, 2.135, 22.576], [10.212, 7.756, 16.97], [10.283, 0.975, 15.118], [1.827, 5.465, 14.401], [4.809, 0.384, 22.148], [10.062, 3.884, 22.154], [0.872, 6.102, 16.146], [7.621, 2.214, 19.0], [1.031, 7.384, 20.762], [6.283, 7.386, 20.764], [3.212, 3.939, 18.312], [4.81, 3.884, 22.149], [5.956, 5.634, 22.577], [4.537, 5.502, 18.56], [6.034, 5.919, 17.383], [5.228, 0.219, 17.894], [7.396, 2.136, 21.054], [3.515, 2.133, 22.518], [3.517, 5.636, 22.519], [0.71, 5.633, 22.574], [10.062, 7.384, 22.154], [4.409, 3.01, 16.985], [8.968, 7.027, 18.3], [3.559, 7.38, 20.563], [2.357, 7.228, 16.637], [7.486, 7.337, 17.052], [8.807, 3.883, 20.572], [7.397, 5.635, 21.056], [5.956, 9.137, 22.576], [1.611, 0.465, 18.248], [9.966, 5.282, 17.678], [4.44, 1.272, 16.724], [1.564, 9.557, 14.736], [9.683, 3.607, 13.081], [1.418, 5.412, 10.871], [7.555, 10.029, 16.094], [1.754, 1.042, 14.847], [2.068, 1.106, 12.814], [8.863, 2.365, 12.305], [2.225, 9.528, 12.945]]}, "structure_after_r2SCAN": {"cell_angstrom": [10.5, 10.5, 28.0], "elements": "O O O Si O O Si O O Si Si Si O O Si Si O Si O Si O Si Si Si O O Si O Si O O O Si Si O O Si O O Si O O Si O O O O O O O O O O Si O Si Si O O Si O O O O O O O O Si O O O O Hf Hf O O O O O O O O Hf Hf O O Hf O O O Hf O O O O Hf Hf O O O O Hf O Hf O O O Hf O Hf Hf O O O O O Hf Hf Hf O O O Hf Hf O O Hf O Hf O O O Hf O Hf O O O O Hf O Hf O Al O Al O O Mg O O Mg", "tags": "011011110011110001000010000011011101011110111101000011001110011110001010212112212221211212111111112222111222212212111221122122111222221121122211111111111", "positions_angstrom": [[9.99, 1.163, 5.62], [6.596, 9.826, 13.568], [5.27, 5.311, 15.612], [6.334, 0.602, 7.41], [8.452, 9.633, 10.926], [-0.038, 7.194, 14.439], [8.974, 2.144, 15.22], [0.021, 8.491, 9.508], [8.33, 4.993, 8.113], [7.31, 4.896, 9.377], [0.062, 1.748, 9.476], [3.652, 7.624, 9.537], [9.258, 9.462, 13.511], [0.503, 3.072, 10.244], [10.016, 8.405, 8.001], [2.273, 7.023, 7.23], [2.165, 5.665, 6.332], [8.247, 6.5, 11.808], [5.89, 4.426, 8.696], [10.462, 2.546, 6.409], [2.137, 4.033, 8.402], [7.879, 7.685, 6.187], [3.78, 6.947, 12.433], [8.198, 4.75, 6.496], [9.816, 9.944, 7.5], [5.176, 10.099, 6.858], [4.969, 8.501, 7.08], [7.59, 0.715, 6.392], [8.086, 2.23, 10.928], [7.542, 6.163, 10.371], [8.616, 7.689, 7.624], [7.578, 1.687, 14.497], [2.222, 2.728, 12.539], [9.528, 9.112, 12.004], [2.608, 6.528, 8.755], [7.691, 3.653, 10.32], [9.007, 10.452, 6.175], [3.125, 2.967, 13.901], [5.148, 0.76, 15.176], [7.046, 10.288, 10.39], [0.604, 9.531, 11.646], [3.49, 7.952, 6.636], [6.118, 8.67, 12.577], [9.59, 7.473, 11.746], [9.062, 1.415, 9.908], [6.803, 1.247, 11.044], [8.546, 9.016, 5.423], [9.096, 5.272, 12.485], [6.987, 0.029, 8.775], [0.841, 7.789, 7.279], [8.214, 6.169, 5.653], [1.482, 3.083, 6.049], [4.203, 6.888, 10.847], [6.656, 0.408, 14.776], [6.249, 7.796, 6.342], [5.566, 3.624, 7.297], [1.788, 4.073, 10.068], [7.124, 7.366, 12.61], [1.096, 0.497, 9.578], [2.477, 4.132, 6.817], [10.492, 2.224, 7.992], [4.005, 5.589, 13.195], [5.97, 9.27, 11.06], [2.666, 8.908, 9.95], [4.626, 8.226, 13.038], [5.664, 2.043, 7.61], [4.088, 3.887, 6.669], [4.992, 8.235, 8.669], [1.153, 9.483, 10.095], [6.736, 4.058, 6.249], [2.836, 3.265, 11.098], [9.41, 3.754, 6.066], [3.418, 0.414, 20.449], [6.191, 9.276, 17.365], [2.005, 5.67, 20.934], [2.246, 7.543, 12.527], [2.237, 2.244, 18.845], [8.626, 2.172, 22.413], [8.628, 9.168, 22.414], [1.948, 5.72, 18.853], [0.89, 0.421, 20.648], [6.141, 3.922, 20.649], [0.568, 9.171, 22.46], [3.049, 7.35, 18.301], [9.922, 0.42, 22.041], [2.083, 4.482, 16.525], [10.249, 10.319, 17.326], [2.006, 9.17, 20.934], [4.87, 7.787, 17.451], [8.627, 5.672, 22.416], [7.644, 9.298, 18.75], [8.986, 3.621, 18.415], [8.619, 2.32, 16.805], [0.862, 3.678, 12.787], [2.532, 0.89, 16.54], [9.392, 3.621, 14.734], [10.205, 9.211, 15.274], [3.5, 4.586, 14.95], [8.669, 7.415, 20.456], [3.376, 9.168, 22.407], [8.67, 0.416, 20.458], [0.567, 2.171, 22.462], [8.669, 0.693, 18.276], [10.167, 2.009, 18.779], [0.787, 6.102, 12.73], [6.142, 0.423, 20.648], [3.416, 3.918, 20.45], [0.888, 3.92, 20.646], [4.669, 7.42, 22.035], [7.476, 5.445, 18.669], [7.258, 9.171, 20.941], [2.004, 2.171, 20.933], [2.111, 9.174, 18.77], [5.815, 2.171, 22.462], [10.099, 7.79, 16.901], [10.159, 1.066, 15.028], [1.722, 5.487, 14.353], [4.669, 0.419, 22.034], [9.922, 3.92, 22.04], [0.739, 6.126, 16.081], [7.482, 2.245, 18.885], [0.891, 7.42, 20.648], [6.143, 7.422, 20.65], [3.078, 3.977, 18.221], [4.669, 3.92, 22.035], [5.816, 5.67, 22.463], [4.403, 5.538, 18.436], [5.898, 5.973, 17.266], [5.069, 0.256, 17.78], [7.256, 2.172, 20.94], [3.374, 2.168, 22.404], [3.376, 5.672, 22.405], [0.569, 5.669, 22.46], [9.922, 7.42, 22.04], [4.242, 3.065, 16.835], [8.808, 7.073, 18.185], [3.418, 7.416, 20.449], [2.251, 7.234, 16.535], [7.351, 7.4, 16.919], [8.667, 3.919, 20.458], [7.257, 5.671, 20.942], [5.816, 9.173, 22.462], [1.46, 0.509, 18.156], [9.807, 5.322, 17.567], [4.292, 1.319, 16.614], [1.462, 9.624, 14.701], [9.628, 3.658, 13.027], [1.375, 5.447, 10.832], [7.449, 10.158, 16.055], [1.618, 1.12, 14.776], [1.981, 1.129, 12.739], [8.853, 2.363, 12.289], [2.164, 9.577, 12.932]]}, "run_times": ["melt and quench of 2 cells with the learned potential PET-MAD, 64 runs (153 atoms): 1,910 to 5,342 s each on 4 vCPUs (AMD EPYC, Intel Xeon).", "r²SCAN relaxation, 128 runs (153 atoms): 105 to 599 s each on 16 vCPUs (AMD EPYC, Intel Xeon).", "HSE06 single point, 3 runs (153 atoms): 315 to 392 s each on 16 vCPUs (AMD EPYC)."]}